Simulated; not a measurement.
{"formula": "Sc5CoPd4", "space_group": "P4/mmm", "property": "relaxed structure and formation energy", "method": {"name": "r²SCAN", "program": "dft", "known_error": "On magnetic metals in our tests, it missed measured formation enthalpies by 0.08 eV per atom and volumes by 2% on average. Its competing phases and elements may have used any of our builds. Put on one zero, their energies agreed within 0.13 meV per atom in nine of ten, but about one magnetic run in fifty ended in another state."}, "notes": ["A learned potential took the relaxation's first steps, and DFT finished it. No distortion of lower symmetry was looked for, except any that an order of spins or orbitals brings, so the crystal may be unstable against one.", "The hull is built from a list of measured and predicted phases of these elements, in the same method. Most of those were relaxed by a learned potential and then loosely by DFT, which in a few left the potential's cell as it was.", "In our tests the cohesive energies of 22 transition metals missed by 0.4 eV per atom on average, and a compound carries its elements' errors in proportion.", "The states at the Fermi level are averaged over about 0.1 eV.", "A label such as Sc1 counts that element's sites, in the structure's order.", "The formation energy is relative to hcp Sc (ferromagnetic in r²SCAN, unlike the real metal; the moments lower that metal by about 40 meV per Sc atom), ferromagnetic fcc Co (lower in r²SCAN than its usual form) and fcc Pd (ferromagnetic in r²SCAN, unlike the real metal; the moments lower that metal by about 10 meV per Pd atom).", "Our list of phases has no other structure of this formula, so none was compared.", "r²SCAN puts the magnetic metals Cr, Fe and Co too low in energy beside many of their compounds, so one that has been made can seem unstable, most of all where that element is among its competing phases. In our tests, the formation energies of CoSb, Co₂P, Zr₂Co, HfCo₂, FeGe, FeSi and Cr₃Si lay about 0.1 to 0.2 eV per atom above measured ones, but those of Pt's alloys with Cr or Fe (CrPt₃, FePt, FePt₃ and Fe₃Pt) lay about as far below.", "r²SCAN can give a metal moments that are too large, or that the real one lacks, and can choose the wrong order."], "caution": "Some of these results are doubtful; see the notes after them.", "values": {"formation_energy_eV_per_atom": -0.793, "energy_above_hull_meV_per_atom": 7, "cohesive_energy_eV_per_atom": 4.92, "band_gap_eV": 0.0, "states_at_fermi_level_per_eV_per_atom": 0.53, "unenhanced_sommerfeld_coefficient_mJ_per_K2_per_mol_of_atoms": 1.24, "density_g_per_cm3": 6.76, "volume_Å3_per_atom": 17.43, "magnetic_order": "ferromagnetic", "kind_of_order_is_decided_in_this_method": false, "net_moment_μB_per_formula_unit": 0.52, "dimensions_of_bonding": 3, "is_polar": false, "nearest_neighbours_Å": {"Sc–Co": 2.76, "Sc–Pd": 2.83}, "neighbours": {"Sc1": "8 Pd at 2.85 Å and 6 Sc (4 at 3.25 and 2 at 3.36 Å)", "Sc2": "8 Pd (4 at 2.83 and 4 at 2.84 Å) and 6 Sc (4 at 3.25, 1 at 3.36 and 1 at 3.37 Å)", "Sc3": "4 Co at 2.76 Å, 4 Pd at 2.87 Å and 6 Sc (1 at 3.04, 4 at 3.25 and 1 at 3.37 Å)", "Co": "8 Sc at 2.76 Å, 2 Pd at 3.24 Å and 4 Co at 3.25 Å", "Pd1": "8 Sc (4 at 2.84 and 4 at 2.85 Å) and 6 Pd (4 at 3.25, 1 at 3.32 and 1 at 3.39 Å)", "Pd2": "8 Sc (4 at 2.83 and 4 at 2.87 Å), 1 Co at 3.24 Å and 5 Pd (4 at 3.25 and 1 at 3.32 Å)"}, "lowest_mixture_of_other_formulas": [{"formula": "ScPd", "space_group": "Pm-3m", "share_of_atoms": 0.6, "formation_energy_eV_per_atom": -0.908, "structure_is_from": "the Materials Project"}, {"formula": "Sc2CoPd", "space_group": "P4/mmm", "share_of_atoms": 0.4, "formation_energy_eV_per_atom": -0.637, "structure_is_from": "Alexandria"}], "energy_above_that_mixture_meV_per_atom": 7}, "structure": {"cell": {"a": 3.25, "c": 16.498}, "sites": [["Sc", "1a", 0, 0, 0], ["Sc", "2g", 0, 0, 0.2036], ["Sc", "2g", 0, 0, 0.4077], ["Co", "1d", 0.5, 0.5, 0.5], ["Pd", "2h", 0.5, 0.5, 0.1027], ["Pd", "2h", 0.5, 0.5, 0.3038]], "relaxed_in": "r²SCAN", "before_relaxation": {"source": "a calculated one from the Alexandria database", "space_group": "P4/mmm", "cell": {"a": 3.226, "c": 16.857}, "sites": [["Sc", "1a", 0, 0, 0], ["Sc", "2g", 0, 0, 0.2051], ["Sc", "2g", 0, 0, 0.4092], ["Co", "1d", 0.5, 0.5, 0.5], ["Pd", "2h", 0.5, 0.5, 0.1026], ["Pd", "2h", 0.5, 0.5, 0.3053]]}}, "notes_on_the_results": {"notes": ["The relaxed crystal is itself among the listed phases, one from Alexandria.", "The magnetic order is undecided, since the lowest states are too close to rank with confidence."]}, "run_times": {"relaxation_and_ground_state": ["The learned potential PET-OMat, first guess at the structure, which DFT may not use (10 atoms): 9 s on 4 vCPUs (AMD EPYC).", "r²SCAN single point, 5 runs (10 atoms): from 12 s (50 k-points, spin-polarised) to 39 s (484 k-points, spin-polarised) on 4 vCPUs (AMD EPYC), summing to 1.9 min.", "r²SCAN single point, 8 runs (spin-polarised): from 17 s (20 atoms, 144 k-points, light settings) to 75 s (40 atoms, 108 k-points, light settings) on 16 vCPUs (AMD EPYC), summing to 4.4 min.", "r²SCAN relaxation, 4 runs (spin-polarised): from 23 s (10 atoms, 256 k-points, 5 steps) to 63 s (20 atoms, 242 k-points, 4 steps) on 16 vCPUs (AMD EPYC), summing to 2.4 min.", "r²SCAN single point with band energies (10 atoms, 484 k-points, bands at 141 k-points, spin-polarised): 25 s on 16 vCPUs (AMD EPYC).", "Together these used 2.1 vCPU-hours."]}}